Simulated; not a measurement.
{"formula": "Sc5Te2", "space_group": "Cmcm", "property": "surface energy and work function", "of": {"face": "(1 1 0)", "termination": "Sc, with Sc at 0.32 Å, Te at 0.65 Å, Sc at 0.90 Å and Sc at 1.22 Å beneath it as cut"}, "method": {"name": "r²SCAN on a slab", "program": "dft", "known_error": "In our r²SCAN tests on four faces of Fe and Ni, work functions were 0.25 to 1.0 eV too low, and Fe's mean surface energy matched measurement; other magnets' are untested."}, "notes": ["The slab was started in the crystal's magnetic order, and no other was tried at the face.", "The surface stress is rough: in our test on one face of a metal, it went from 0.8 to 1.9 N/m with the mesh and the thickness.", "The moments are sizes, for each element's outermost atoms, however deep those lie. Each is within a sphere whose radius is about 0.4 of its atom's shortest bond, so a change in that bond at the face changes the value by that alone.", "The cut breaks 20.6 Sc–Sc (2.96 to 3.72 Å) and 15.5 Sc–Te (3.03 to 3.04 Å) bonds per nm², for the two new faces together.", "The slab is bare and stoichiometric. A learned potential (PET-OMat) chose its cut and starting positions, from which r²SCAN relaxed it. A reconstruction may have been missed, and no other thickness was tried.", "The values leave out spin–orbit coupling.", "The remaining notes are on the crystal's structure and ground state.", "r²SCAN can give a metal moments that are too large, or that the real one lacks, and can choose the wrong order."], "caution": "The crystal's structure or ground state is in some doubt; see the notes after the results.", "structure": {"cell": {"a": 4.194, "b": 36.969, "c": 4.165}, "sites": [["Sc", "4c", 0, 0.0326, 0.25], ["Sc", "4c", 0, 0.2499, 0.25], ["Sc", "4c", 0, 0.4654, 0.25], ["Sc", "4c", 0, 0.612, 0.25], ["Sc", "4c", 0, 0.8267, 0.25], ["Te", "4c", 0, 0.6907, 0.25], ["Te", "4c", 0, 0.9059, 0.25]], "relaxed_in": "r²SCAN", "starting_structure": "a calculated one from the Alexandria database", "slab": {"atoms": 42, "thickness_A": 12.5, "surface_cell": {"a": 4.17, "b": 18.6, "gamma": 90.0}}}, "values": {"surface_energy_J_per_m2": 0.9, "work_function_eV": 3.14, "tensile_surface_stress_averaged_over_directions_N_per_m": 1.6, "outer_atoms_move_out_from_slab_middle_A": {"Sc": 0.26}, "moment_within_spheres_of_topmost_atoms_μB": {"Sc": 0.42}, "their_moment_within_spheres_in_the_crystal_μB": {"Sc": 0.16}}, "ground_state": {"method": "r²SCAN", "program": "dft", "energy_above_hull_meV_per_atom": 47, "magnetic_order": "ferromagnetic", "kind_of_order_is_decided_in_this_method": false}, "notes_on_the_results": {"notes": ["Another cut of this face gives 0.91 J/m², as the mean of its two sides.", "Another cut of this face gives 0.9 J/m², as the mean of its two sides.", "The remaining notes are on the crystal's structure and ground state.", "The magnetic order is undecided, since the lowest states are too close to rank with confidence."]}, "run_times": {"this_property": ["The learned potential PET-OMat, first guess at the structure, which DFT may not use (14 atoms): 15 s on 4 vCPUs (Intel Xeon).", "The learned potential PET-OMat, screening and relaxations of candidate slabs, 4 runs: from 26 s (at most 96 atoms, 1 face) to 3.2 min (at most 96 atoms, 14 faces) on 16 vCPUs, summing to 5.5 min.", "r²SCAN relaxation in a fixed cell (14 atoms, 81 k-points, spin-polarised, cell with vacuum, 5 steps): 1.8 min on 4 vCPUs (AMD EPYC 9R45).", "r²SCAN relaxation in a fixed cell, 4 runs (42 atoms, 18 k-points, spin-polarised, cell with vacuum): from 4.2 min (5 steps) to 19 min (6 steps) on 16 vCPUs (Intel Xeon), summing to 41 min.", "r²SCAN single point, 3 runs (14 atoms, spin-polarised): from 3.5 min to 6.1 min (both of those: 624 k-points) on 4 vCPUs, summing to 14 min.", "r²SCAN single point (14 atoms, 676 k-points, spin-polarised): 6 s on one H100 GPU.", "r²SCAN single point, 4 runs (42 atoms, 39 k-points, spin-polarised, cell with vacuum): 3.1 to 8.0 min each on 16 vCPUs, summing to 22 min.", "Together these used 19 vCPU-hours and 6 s of an H100.", "These runs were for 5 cuts of its faces together."]}}